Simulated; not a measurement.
{"formula": "Tl2Co3ScF12", "space_group": "C2/m", "property": "electric field gradients and quadrupole couplings", "method": {"name": "r²SCAN+U (U = 2.3 eV on Co)", "program": "dft", "known_error": "In our tests on 74 crystals, none a known magnet or with a U, 83 quadrupole couplings lay typically 10% from the measured ones, but small ones can be far off, and in four salts with nearly degenerate d orbitals Fe's Mössbauer splittings were mostly 1.6 to 3 times too large."}, "notes": ["The gradients are for atoms at rest. Vzz is the tensor's principal value of largest size. A coupling is the size of eQVzz/h, for the isotope's tabulated quadrupole moment Q (Stone, IAEA, INDC(NDS)-0833, 2021). A site's number counts its element's sites in the structure's order.", "Spin–orbit coupling is left out, which can move the gradients at and beside Tl. In our tests it moved some heavy elements' by next to nothing, and Bi's in Bi₂Se₃ by over half.", "We haven't compared a gradient at Tl with measurement, so the known error doesn't cover it.", "The gradients are those of the magnetic state, whose order, uneven filling of the orbitals or slight distortion can give a site a gradient or an asymmetry that the structure's symmetry forbids. Where it makes a site's atoms differ, the largest is given. An NQR line leaves out the hyperfine field of that order, which would split it.", "The remaining notes are on the crystal's structure and ground state.", "r²SCAN+U can choose the wrong magnetic order, or give one to a crystal that really has none.", "With a U, an order of the d orbitals can distort a crystal far more than it really does."], "caution": "The crystal's structure or ground state is in some doubt; see the notes after the results.", "values": {"sites": {"Tl": {"Vzz_1e21_V_per_m2": 5.31, "asymmetry": 0.1}, "Co1": {"Vzz_1e21_V_per_m2": -10.7, "asymmetry": 0.67, "isotope": "59Co", "quadrupole_coupling_size_MHz": 109, "highest_NQR_line_MHz": 22.3}, "Co2": {"Vzz_1e21_V_per_m2": 10.6, "asymmetry": 0.67, "isotope": "59Co", "quadrupole_coupling_size_MHz": 108, "highest_NQR_line_MHz": 22.0}, "Sc": {"Vzz_1e21_V_per_m2": -1.39, "asymmetry": 0.07, "Vzz_axis": "at 50° to its shortest bond (to F)", "isotope": "45Sc", "quadrupole_coupling_size_MHz": 7.4, "highest_NQR_line_MHz": 1.58}, "F1": {"Vzz_1e21_V_per_m2": 5.88, "asymmetry": 0.4}, "F2": {"Vzz_1e21_V_per_m2": 7.34, "asymmetry": 0.19}, "F3": {"Vzz_1e21_V_per_m2": 7.81, "asymmetry": 0.44}, "F4": {"Vzz_1e21_V_per_m2": 5.62, "asymmetry": 0.21}}}, "structure": {"cell": {"a": 12.771, "b": 7.331, "c": 7.504, "beta": 124.54}, "sites": [["Tl", "4i", 0.3452, 0, 0.6938], ["Co", "2a", 0, 0, 0], ["Co", "4e", 0.25, 0.25, 0], ["Sc", "2c", 0, 0, 0.5], ["F", "4i", 0.0669, 0, 0.3132], ["F", "4i", 0.3142, 0, 0.0488], ["F", "8j", 0.1216, 0.1966, 0.0621], ["F", "8j", 0.1331, 0.1898, 0.6815]], "relaxed_in": "r²SCAN+U (U = 2.3 eV on Co)", "starting_structure": "a calculated one from the Alexandria database"}, "ground_state": {"method": "r²SCAN+U", "program": "dft", "energy_above_hull_meV_per_atom": 50, "magnetic_order": "ferrimagnetic", "kind_of_order_is_decided_in_this_method": false}, "notes_on_the_results": {"notes": ["At Tl, Co1, Co2, F1, F2, F3 and F4, a coarser mesh of k-points may change the gradient by up to a quarter, or by 0.04 × 10²¹ V/m² where it is small.", "The remaining notes are on the crystal's structure and ground state.", "The crystal's relaxation moved far from the starting structure.", "The crystal's relaxation began in space group R-3m with 18 atoms in the primitive cell, and didn't keep that symmetry.", "The magnetic order is undecided, since the lowest states are too close to rank with confidence.", "The electrons with a U may settle in several states, and this is the lowest that a search found in this cell.", "The ground state's Fermi level lies about 0.4 eV above a gap of about 0.5 eV, with 2 electrons between them for every 18 atoms, and about 0.1 eV below a gap of about 2.7 eV, with 1 hole between them for every 18 atoms.", "The crystal comes out as a metal with its U, which suits insulators: a U favours moments, and an order of charges or orbitals that would open a gap can be missed."]}, "run_times": {"this_property": ["r²SCAN+U single point with electric field gradients, 2 runs (18 atoms, spin-polarised): 1.9 min (300 k-points) and 4.8 min (700 k-points) on 16 vCPUs (Intel Xeon)."]}}